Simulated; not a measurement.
{"formula": "Ba3InBi", "space_group": "C2/m", "property": "optical response and colour of a metal", "method": {"name": "r²SCAN+rVV10", "program": "dft", "known_error": "In our tests on 21 metals, its reflectance near 633 nm missed the measured one by 4 percentage points in the median, but by 19 to 28 in copper, TiN and AuAl₂, and in an earlier test by 38 in VN."}, "notes": ["The spectrum is that of independent particles, without local fields or spin–orbit coupling. The free electrons' damping isn't calculated, but taken as 0.1 eV. The transitions between bands are smeared by 0.1 eV, and their lifetimes, which would smooth peaks and dips, are left out.", "A reflectance is a flat surface's at normal incidence, and the colour is that of its mirror reflection in daylight. They and ε are means over polarisations. The film is free-standing and has that mean ε, and the sunlight is AM1.5G. The sphere is far smaller than the wavelength, and a value for a range is a mean over photon energy. The dip is the lowest clear local minimum from 390 to 750 nm, and its place is only rough.", "The lowest plasmon is taken as the first energy at which ε₁ rises through zero with an ε₂ under 2, or under 5 if that zero is sharp. The strongest peak of energy loss can lie far higher. Over 8 eV ε₁ often grazes zero, so the plasmon can be many eV wide, and another zero could have counted. Its energy hasn't been tested against measurement."], "structure": {"cell": {"a": 12.726, "b": 5.427, "c": 12.291, "beta": 98.31}, "sites": [["Ba", "4i", 0.0966, 0, 0.3959], ["Ba", "4i", 0.2602, 0, 0.7275], ["Ba", "4i", 0.4021, 0, 0.0984], ["In", "4i", 0.4082, 0, 0.4109], ["Bi", "4i", 0.123, 0, 0.1114]], "relaxed_in": "r²SCAN+rVV10", "starting_structure": "a calculated one from the Alexandria database"}, "values": {"unscreened_plasma_energy_of_free_electrons_eV": 1.64, "least_unscreened_plasma_energy_over_polarisations_eV": 1.46, "polarisation_of_plasmon_and_onset": "in the direction in which the crystal conducts best", "lowest_plasmon_eV": 9.04, "interband_onset_eV": null, "reflectance_percent": {"450 nm": 38, "550 nm": 39, "633 nm": 41, "650 nm": 42}, "permittivity_at_633_nm": {"ε1": 3.1, "ε2": 11}, "dip_in_reflectance": {"wavelength_nm": 440, "reflectance_percent": 38}, "interband_ε2": {"0.5 eV": 16, "0.75 eV": 14, "1 eV": 16, "1.25 eV": 15, "1.5 eV": 14, "2 eV": 11, "3 eV": 11, "5 eV": 5.2}, "colour_CIELAB": {"L*": 69, "a*": 0, "b*": 0, "C*": 0}, "sunlight_absorbed_by_an_opaque_piece_percent": 58, "daylight_through_a_10_nm_film_percent": 39, "width_of_hyperbolic_range_eV": 0.0, "absorption_of_a_small_sphere_in_water_um2_per_um3": {"400 to 700 nm": 18, "700 to 1350 nm": 6.1}, "mean_interband_ε2_from_800_to_2500_nm": 15}, "ground_state": {"method": "r²SCAN+rVV10", "program": "dft", "energy_above_hull_meV_per_atom": 123, "magnetic_order": "none"}, "notes_on_the_results": {"notes": ["The free electrons' plasma energy is 1.64 eV (1.8 at 26° from a, 1.7 along b and 1.5 at 18° from c). The plasmon is given for light polarised in the direction in which the crystal conducts best. That polarisation's ε₁ first rises through zero at 0.58 eV, but with an ε₂ of 23 that is too damped to count as a plasmon. The lowest zero that is sharp, or has little loss, is the plasmon at 9.04 eV.", "Up to 8 eV, the mean ε₂ of the transitions between bands has a local peak of 16 at 1.1 eV. For light polarised in the direction in which the crystal conducts best, the ε₂ of the transitions between bands is already over 1 at 0.3 eV, the lowest energy that is looked at, so no onset is given. A clear window, in which it stays under 1 just above the plasmon, is looked for only where the plasmon lies under 5 eV.", "At 633 nm, depending on the polarisation, the reflectance runs from 37 to 44%, a contrast of 7 points.", "The absorption of a small sphere of it in water has no strong, clear peak between 0.5 and 5 eV, but rises to 93 μm² per μm³ by 5 eV. The sphere's plasmon needs ε₁ near −3.5 and a small ε₂.", "From 2.97 eV to 4.04 eV, ε₁ is negative for one polarisation and positive for another, and that is the widest of several such stretches. But to count as hyperbolic it has to be larger in size than ε₂ in both, and no such range is 0.05 eV wide. Within that stretch it comes nearest at 3.23 eV, where ε is −1.8 + 10i at 39° from a and 2.5 + 14i along b."]}, "run_times": {"this_property": ["r²SCAN+rVV10 single point with independent-particle optics (10 atoms, 160 k-points, 40-point k-mesh for the optics, 198 bands, k·p interpolation between the k-points): 30 s on 16 vCPUs (AMD EPYC)."]}}